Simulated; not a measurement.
{"formula": "CsPbCl3", "space_group": "Pm-3m", "property": "large polarons", "method": {"name": "r²SCAN+rVV10, by Fröhlich's model and Feynman's solution of it, from the band masses, the Born charges and the vibrations at Γ, with the response to a field in r²SCAN", "program": "dft", "known_error": "In our tests on six simple semiconductors and halides, the electrons' coupling lay within 20% of the value that follows from measurements in five (listed by Devreese, arXiv:cond-mat/0004497) and was half of it in CuCl (whose measured phonon we took from memory), and holes, edges of d or f bands and compounds of Pb, Bi or Po weren't tested."}, "notes": ["Spin–orbit coupling is left out. Where an edge is made of the levels of Pb, other than s levels, it can change that carrier's mass severalfold, and the other values change with the mass.", "Masses are in electron masses, at the polar phonons' energy from each band edge, and α is the Fröhlich coupling. The model leaves out short-range forces, which can trap a carrier whatever its α.", "The remaining notes are on the crystal's structure and ground state.", "A real form can lie above another if it is made at high pressure or temperature. DFT can also misrank two forms, as r²SCAN puts rutile above anatase, and hcp Co above bcc.", "Without spin–orbit coupling, the gap in r²SCAN+rVV10 of a halide of Tl or Pb is typically about 10% too narrow.", "With spin–orbit coupling a gap in r²SCAN+rVV10 is usually too narrow, so it needn't be nearer the real one than the gap without."], "caution": "Some of these results are doubtful; see the notes after them.", "structure": {"cell": {"a": 5.627}, "sites": [["Cs", "1a", 0, 0, 0], ["Pb", "1b", 0.5, 0.5, 0.5], ["Cl", "3c", 0, 0.5, 0.5]], "relaxed_in": "r²SCAN+rVV10", "starting_structure": "a calculated one from the Materials Project"}, "values": {"electron_frohlich_coupling": null, "electron_polaron_binding_meV": null, "electron_polaron_mass_m_e": null, "hole_frohlich_coupling": null, "hole_polaron_binding_meV": null, "hole_polaron_mass_m_e": null, "mean_longitudinal_polar_phonon_meV": null}, "ground_state": {"method": "r²SCAN+rVV10", "program": "dft", "energy_above_hull_meV_per_atom": 27, "magnetic_order": "none"}, "notes_on_the_results": {"notes": ["A polar vibration is so soft that the coupling depends on small errors in the forces. The lowest polar one lies at 20 cm⁻¹, and its kinetic energy is 63% Cs and 29% Cl. Adding (2.5 meV)² to the square of each vibration's energy changes the coupling by more than our limit of 8%.", "ε∞ is 3.63 and ε₀ is too large to be sure of, and 1/ε∞ − 1/ε₀, as a mean over directions, is 0.246. The longitudinal polar modes that screen most lie between 4 and 30 meV. One mean stands for them only roughly. Of all this, only ε∞ counts as a value.", "Electrons, at R: the conductivity mass is 0.35, and α uses ⟨√m⟩² = 0.37, over 3 bands. Summed over the polar modes, α is 4.40, and with a mean phonon of 18 meV the length √(ħ/2mω) is 23.9 Å. The polaron is bound by 85.8 meV, and its mass is 1.1. The bands' mixing, which is left out, would make the polaron heavier. By direction and band, the masses run from about 0.12 to 0.84 or more, so one mass stands for them only roughly. None of these numbers for the electrons counts as a value, since they rest on that soft vibration.", "Holes, at R: the conductivity mass is 0.20, and α uses ⟨√m⟩² = 0.20. Summed over the polar modes, α is 3.23, and with a mean phonon of 18 meV the length √(ħ/2mω) is 32.4 Å. The polaron is bound by 61.9 meV, and its mass is 0.40. None of these numbers for the holes counts as a value, since they rest on that soft vibration.", "The lowest vibration at Γ, at 20 cm⁻¹, is too near zero to tell whether the crystal would distort.", "The remaining notes are on the crystal's structure and ground state.", "Another structure of this formula, one built by analogy with a form of CsPbBr₃, in space group Pnma, lies 17 meV per atom below the crystal."]}, "run_times": {"this_property": ["r²SCAN+rVV10 finite-difference Γ-point phonons with their ground state (5 atoms, 5×5×5 k-mesh): 11 s on 16 vCPUs (Intel Xeon).", "r²SCAN DFPT permittivity and Born charges with their ground state (5 atoms, 5×5×5 k-mesh, 7×7×7 k-mesh for the density and further k-points of its own for the field's response): 33 s on 4 vCPUs (Intel Xeon).", "r²SCAN+rVV10 single point with band energies (5 atoms, 54 k-points, bands at 49 k-points): 8 s on 4 vCPUs (Intel Xeon).", "Together these used 5.7 vCPU-minutes."]}}